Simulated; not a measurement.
{"formula": "NaU(SO4)2·H2O", "space_group": "P3_221", "property": "electric field gradients and quadrupole couplings", "method": {"name": "r²SCAN+U (U = 1 eV on uranium)", "program": "dft", "known_error": "In our tests on 74 crystals, none a known magnet or with a U, 83 quadrupole couplings lay typically 10% from the measured ones, but small ones can be far off, and in four salts with nearly degenerate d orbitals Fe's Mössbauer splittings were mostly 1.6 to 3 times too large."}, "notes": ["The gradients are for atoms at rest. Vzz is the tensor's principal value of largest size. A coupling is the size of eQVzz/h, for the isotope's tabulated quadrupole moment Q (Stone, IAEA, INDC(NDS)-0833, 2021). A site's number counts its element's sites in the structure's order.", "Spin–orbit coupling is left out, which can move the gradients at and beside U. In our tests it moved some heavy elements' by next to nothing, and Bi's in Bi₂Se₃ by over half.", "The gradients are those of the magnetic state, whose order, uneven filling of the orbitals or slight distortion can give a site a gradient or an asymmetry that the structure's symmetry forbids. Where it makes a site's atoms differ, the largest is given. An NQR line leaves out the hyperfine field of that order, which would split it.", "Our tests had no ²H. Where water or a CH₃, NH₃ or NH₄ group turns, a measured coupling is an average, and can be far smaller.", "The remaining notes are on the crystal's structure and ground state.", "The ground state's moments on uranium are the spins alone, without the orbital moments that spin–orbit coupling brings. The real moments on uranium, and their order, may be quite different, or they may vanish.", "In our tests on UO₂, CeO₂ and CeF₃, the gap in r²SCAN+U was about 1 to 3 eV too narrow (against the measured gaps in Chen and Kaltsoyannis, J. Phys. Chem. C 126, 11426, 2022; Lukens et al., Chemical Science, 2023; and Itoh et al., Journal of Luminescence, 2009).", "With spin–orbit coupling a gap in r²SCAN+U is usually too narrow, so it needn't be nearer the real one than the gap without.", "r²SCAN+U can choose the wrong magnetic order, or give one to a crystal that really has none."], "caution": "The crystal's structure or ground state is in some doubt; see the notes after the results.", "structure": {"cell": {"a": 7.071, "c": 12.878}, "sites": [["Na", "3a", 0.4736, 0, "2/3"], ["U", "3b", 0.4342, 0, "1/6"], ["H", "6c", 0.0463, 0.1001, 0.1304], ["S", "6c", 0.0109, 0.4525, 0.5865], ["O", "3b", 0.0786, 0, "1/6"], ["O", "6c", 0.1204, 0.6166, 0.155], ["O", "6c", 0.1313, 0.3905, 0.0146], ["O", "6c", 0.1309, 0.6376, 0.6592], ["O", "6c", 0.1622, 0.4079, 0.5263]], "relaxed_in": "r²SCAN+U (U = 1 eV on uranium)", "starting_structure": "a measured one from the Crystallography Open Database"}, "values": {"sites": {"Na": {"Vzz_1e21_V_per_m2": -0.69, "asymmetry": 0.02, "Vzz_axis": "at 56° to its shortest bond (to O)", "isotope": "23Na", "quadrupole_coupling_size_MHz": 1.74, "highest_NQR_line_MHz": 0.872}, "U": {"Vzz_1e21_V_per_m2": null}, "H": {"Vzz_1e21_V_per_m2": 4.14, "asymmetry": 0.12, "isotope": "2H", "quadrupole_coupling_size_MHz": 0.286, "highest_NQR_line_MHz": 0.223}, "S": {"Vzz_1e21_V_per_m2": 0.25, "asymmetry": 0.67, "isotope": "33S", "quadrupole_coupling_size_MHz": 0.414, "highest_NQR_line_MHz": 0.222}, "O1": {"Vzz_1e21_V_per_m2": -15.8, "asymmetry": 0.69, "isotope": "17O", "quadrupole_coupling_size_MHz": 9.77, "highest_NQR_line_MHz": 2.72}, "O2": {"Vzz_1e21_V_per_m2": 13.5, "asymmetry": 0.05, "isotope": "17O", "quadrupole_coupling_size_MHz": 8.37, "highest_NQR_line_MHz": 2.51}, "O3": {"Vzz_1e21_V_per_m2": 12.9, "asymmetry": 0.13, "isotope": "17O", "quadrupole_coupling_size_MHz": 7.99, "highest_NQR_line_MHz": 2.39}, "O4": {"Vzz_1e21_V_per_m2": 13.0, "asymmetry": 0.13, "isotope": "17O", "quadrupole_coupling_size_MHz": 8.02, "highest_NQR_line_MHz": 2.4}, "O5": {"Vzz_1e21_V_per_m2": 13.4, "asymmetry": 0.15, "isotope": "17O", "quadrupole_coupling_size_MHz": 8.31, "highest_NQR_line_MHz": 2.48}}}, "ground_state": {"method": "r²SCAN+U", "program": "dft", "energy_above_hull_meV_per_atom": 14, "magnetic_order": "ferromagnetic", "kind_of_order_is_decided_in_this_method": false}, "notes_on_the_results": {"notes": ["In 10²¹ V/m², Vzz comes out as +7.82 (asymmetry 0.47) at U. That isn't given as a value, since the f shell may be partly filled, and this calculation can't be relied on for which of its orbitals are filled.", "Among the atoms of Na, Vzz lies along 3 different directions.", "The remaining notes are on the crystal's structure and ground state.", "The magnetic order is undecided, since the lowest states are too close to rank with confidence.", "The electrons with a U may settle in several states, and this is the lowest that a search found in this cell.", "The ground state's band edges weren't searched for again with spin–orbit coupling, so its gap with that may be too wide."]}, "run_times": {"this_property": ["r²SCAN+U single point with electric field gradients (45 atoms, 108 k-points, spin-polarised): 82 s on 16 vCPUs (AMD EPYC)."]}}